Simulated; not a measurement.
{"molecule": "SO(OH)", "what": "The cross section and rate for the ionisation of hydroxooxosulfur by electrons, with its polarisability, in the gas", "formula": "HO2S", "ligands": {"OH": "hydroxo"}, "about": "Each species is calculated as one molecule in vacuum, in its lowest form found. Molecules are chosen to fill series, and some have never been made.", "series": ["The ions of MO(OH), in the gas", "The ions of S(O)X, in the gas", "The ions of SOₙ(OH), in the gas"], "method": {"structure": "The lowest form found of the neutral, a doublet, from starts that the learned potential OrbMol-v2 proposed. It was relaxed in ωB97X-D3(BJ), in PySCF.", "cross_section": "The binary-encounter-Bethe (BEB) model of Kim and Rudd (Phys. Rev. A 50, 3954), a formula with no fitted constant, on the binding and kinetic energies of Hartree–Fock orbitals from PySCF 2.15.1. Those are in def2-TZVP. The level with the largest share (96%) of the orbital that ωB97X-D3(BJ)'s ion lacks is moved to ωB97M-V's vertical ionisation energy, as is any that lies above that, and the others keep Hartree–Fock's energies, which are often too deep. The rates depend strongly on those levels, so they're rougher than the peak. It's the total over all the ions that a collision gives, but leaves out excitation followed by autoionisation. Orbitals of like energies are listed together. Atoms beyond Ne have that basis uncontracted, and SBKJC core potentials, after Huo and Kim (Chem. Phys. Lett. 319, 576). Ionisation from those cores is left out.", "on_G₀W₀'s_levels": "The same sum, on ωB97X-D3(BJ)'s orbitals in that basis, with their binding energies from PySCF's G₀W₀ (density-fitted, by analytic continuation), and with no level moved. Each estimates a band of the photoelectron spectrum, without spin–orbit coupling, though beyond about 20 eV a real band often breaks up into satellites. Levels that DFT puts deeper than 40 eV only keep DFT's energies, and are marked so. A level's make-up is Löwdin's, in the free atoms' orbitals. Each spin has levels of its own, which only roughly stand for the ion's multiplets.", "dipole_and_polarisability": "ωB97M-V without its VV10 term, in PySCF, with all electrons in x2c-TZVPPall and diffuse functions. The polarisability is the electronic part alone, from the dipole in small static fields."}, "checks_against_measurements": ["On 13 measured peak cross sections of main-group molecules (etchants, CO2 and halides of Si, Ga, Ge and Sn), BEB on Hartree–Fock's levels is off by a mean of 1.54 Å² (20.6%), and it misses the limits that were set beforehand (20% in values, 50% in their differences, and 85% of those with the right sign). Its mean signed error is -9.8%, and its largest is 3.71 Å². Its differences between related molecules are 38% off, and 10 of the 11 that are clearly not zero have the right sign. On those 13, BEB on G₀W₀'s levels is off by 22.7%, and misses the limits too. On 7 more (alcohols, oxides of nitrogen and C2H2), which are too few to judge, the two are off by 12.5% and 20.6%, or 16.1% and 19.5% with a rough value for SiMe4.", "The rates, and the cross sections away from the peak, aren't checked.", "On 240 measured photoelectron bands up to 20 eV, of 50 small closed-shell molecules with no metal (matched in order), G₀W₀ is off by a mean of 0.24 eV (1.6%) and at most 1.0 eV, which passes the limit of 3% that was set beforehand. On 58 measured first bands of closed shells, many with heavy atoms, G₀W₀ is off by a mean of 0.15 eV (1.3%) and at most 0.5 eV, which passes the limit of 3% that was set beforehand. Radicals' aren't checked.", "On 16 measured polarisabilities (of hydrides, halides, three metallocenes and OsO4), ωB97M-V is off by a mean of 0.31 Å³ (3.6%), which passes the limit of 6% that was set beforehand, as do its trends. It had no case like this one, so this counts as unchecked."], "vertical_ionisation_energy_eV": {"ωB97M-V": 9.13, "PBE0-D3(BJ)": 9.3, "r²SCAN-D4": 9.16, "B2GP-PLYP-D3(BJ)": 9.09, "CCSD(T)": 9.03}, "Hartree–Fock_orbitals_[binding_eV,kinetic_eV,electrons]": [[10.5, 43.6, 1, "moved to the ionisation energy"], [12.9, 51.2, 2], [13.7, 58.6, 1], [15.2, 51.5, 1], [15.7, 57.6, 1], [16.3, 59.3, 1], [16.4, 48.9, 1], [18.0, 48.9, 2], [18.6, 44.9, 1], [19.4, 55.9, 1], [20.0, 54.1, 1], [24.0, 41.2, 1], [25.5, 39.2, 1], [36.8, 70.1, 1], [37.8, 74.5, 1], [39.6, 59.9, 2], [560.7, 794.5, 4]], "BEB_cross_section_Å²": {"10 eV": 0.0581, "12 eV": 0.197, "15 eV": 0.52, "20 eV": 1.44, "30 eV": 3.26, "50 eV": 5.05, "70 eV": 5.66, "100 eV": 5.78, "200 eV": 4.9, "500 eV": 3.03, "1000 eV": 1.87}, "its_peak": {"eV": 90, "Å²": 5.79}, "BEB_rate_coefficient_for_Maxwellian_electrons_m³_per_s": {"kT = 2 eV": {"value": 1.1e-16, "with_the_methods'_highest_and_lowest_ionisation_energies": [9.8e-17, 1.1e-16]}, "kT = 3 eV": {"value": 8.3e-16, "with_the_methods'_highest_and_lowest_ionisation_energies": [7.9e-16, 8.5e-16]}, "kT = 5 eV": {"value": 5.6e-15, "with_the_methods'_highest_and_lowest_ionisation_energies": [5.5e-15, 5.7e-15]}, "kT = 10 eV": {"value": 3.2e-14, "with_the_methods'_highest_and_lowest_ionisation_energies": [3.2e-14, 3.3e-14]}}, "on_G₀W₀'s_levels": {"G₀W₀_levels_[binding_eV,kinetic_eV,electrons,make-up]": [[9.2, 47.1, 1, "56% S 3p, 42% O 2p"], [12.0, 59.3, 1, "81% O 2p"], [12.5, 60.0, 2, "88% O 2p"], [13.7, 62.8, 1, "94% O 2p"], [14.1, 53.0, 1, "61% O 2p, 21% S 3p"], [14.7, 55.7, 1, "65% O 2p"], [15.2, 43.2, 1, "64% O 2p, 33% S 3p"], [16.3, 44.5, 2, "61% O 2p, 32% S 3p"], [16.3, 47.6, 1, "65% O 2p, 24% S 3p"], [17.8, 56.6, 1, "60% O 2p"], [18.2, 55.4, 1, "61% O 2p"], [22.1, 42.1, 1, "39% O 2p, 32% S 3s"], [22.7, 41.3, 1, "37% S 3s, 34% O 2p"], [32.0, 73.0, 2, "72% O 2s"], [34.1, 57.8, 2, "59% O 2s, 20% S 3s"], [524.1, 793.8, 4, "100% O 1s", "DFT's"]], "BEB_cross_section_Å²": {"10 eV": 0.0488, "12 eV": 0.178, "15 eV": 0.623, "20 eV": 1.85, "30 eV": 3.89, "50 eV": 5.84, "70 eV": 6.46, "100 eV": 6.53, "200 eV": 5.48, "500 eV": 3.36, "1000 eV": 2.07}, "its_peak": {"eV": 88, "Å²": 6.57}, "BEB_rate_coefficient_for_Maxwellian_electrons_m³_per_s": {"kT = 2 eV": 1.2e-16, "kT = 3 eV": 9.7e-16, "kT = 5 eV": 6.8e-15, "kT = 10 eV": 3.9e-14}, "agreement": "Its first level, at 9.21 eV, is 1% above ωB97M-V's vertical ionisation energy. Its peak is 13% above that on Hartree–Fock's levels, and its rate at kT = 3 eV is 17% above theirs."}, "in_ωB97M-V": {"dipole_moment_D": 1.26, "mean_polarisability_Å³": 4.36}, "atoms_in_ωB97X-D3(BJ)_Å": "S 0.000 0.000 0.000; O -1.327 0.479 0.401; O 1.011 0.168 1.266; H 0.605 0.770 1.908", "run_times": ["ωB97X-D3(BJ) relaxations of a neutral species, with its vibrations, and its single points in four functionals and with spin–orbit coupling, and its ions at that structure, its Hartree–Fock orbitals and its dipole in small fields, in PySCF (4 atoms): 90 s on 4 vCPUs (AMD EPYC).", "ωB97X-D3(BJ) single points of a neutral and its cation, with the neutral's Hartree–Fock orbitals and G0W0 levels, in PySCF (4 atoms): 17 s on 4 vCPUs (AMD EPYC)."]}